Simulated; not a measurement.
{"formula": "C15H9Cl2NO3", "space_group": "P-1", "property": "refractive index and optical absorption", "method": {"name": "r²SCAN+rVV10 by independent particles, moved to HSE06's gap, without excitons, local fields, phonons or spin–orbit coupling", "program": "dft", "known_error": "In our tests on three crystals of molecules or rare-gas atoms the refractive index was 6 to 9% too high, partly because their relaxed cells are denser than the measured ones."}, "notes": ["Local fields, which are strong in a molecule or a molecular ion, would lower the index most along its bonds, and can halve the birefringence, though they hardly changed a carbonate's.", "The onsets rest on HSE06's gap, which is too narrow in such crystals, and leave out excitons, which lower a real edge and so take back much of that error, or reverse it. In our two tests, that gap lay 0.3 and 0.4 eV above the measured edge of absorption.", "Coordinates of k are in the reciprocal axes of the conventional cell.", "The remaining notes are on the crystal's structure and ground state.", "In a crystal of molecules, the gap in r²SCAN+rVV10 was typically 35 to 45% narrower than by G₀W₀ in our tests."], "structure": {"cell": {"a": 7.09, "b": 8.595, "c": 11.556, "alpha": 89.66, "beta": 79.87, "gamma": 66.51}, "sites": [["C", "2i", 0.1353, 0.0084, 0.1548], ["C", "2i", 0.1442, 0.0237, 0.2734], ["C", "2i", 0.168, 0.852, 0.1054], ["C", "2i", 0.1829, 0.8861, 0.3428], ["C", "2i", 0.21, 0.7074, 0.1709], ["C", "2i", 0.2158, 0.7301, 0.2908], ["C", "2i", 0.2517, 0.5424, 0.1185], ["C", "2i", 0.2505, 0.5014, 0.0062], ["C", "2i", 0.2727, 0.3164, 0.647], ["C", "2i", 0.272, 0.3767, 0.7585], ["C", "2i", 0.302, 0.1489, 0.626], ["C", "2i", 0.3045, 0.2683, 0.8505], ["C", "2i", 0.3095, 0.3215, 0.9723], ["C", "2i", 0.3303, 0.0436, 0.7191], ["C", "2i", 0.3348, 0.0992, 0.8302], ["H", "2i", 0.1103, 0.1168, 0.1025], ["H", "2i", 0.1682, 0.8392, 0.0121], ["H", "2i", 0.1925, 0.8974, 0.4346], ["H", "2i", 0.2124, 0.5949, 0.9413], ["H", "2i", 0.2508, 0.5078, 0.7714], ["H", "2i", 0.2503, 0.4009, 0.5761], ["H", "2i", 0.2935, 0.4374, 0.1751], ["H", "2i", 0.3006, 0.101, 0.5401], ["H", "2i", 0.366, 0.0131, 0.8999], ["O", "2i", 0.3415, 0.7861, 0.7852], ["O", "2i", 0.3623, 0.2122, 0.043], ["O", "2i", 0.3746, 0.8146, 0.5973], ["N", "2i", 0.3514, 0.8689, 0.6992], ["Cl", "2i", 0.1101, 0.218, 0.3355], ["Cl", "2i", 0.2729, 0.5606, 0.3791]], "relaxed_in": "r²SCAN+rVV10", "starting_structure": "a measured one from the Crystallography Open Database"}, "values": {"refractive_index_at_long_wavelengths": 1.93, "electronic_permittivity": 3.83, "refractive_index_at_589_nm": 2.07, "refractive_index_at_589_nm_by_polarisation": {"at 19° from a": 1.58, "at 37° from c": 2.07, "at 37° from b": 2.55}, "birefringence_at_long_wavelengths": 0.721, "birefringence_at_589_nm": 0.971, "abbe_number": 7.0, "onset_of_direct_absorption_at_1_per_μm_eV": 2.91, "onset_above_band_gap_eV": 0.2, "onset_of_direct_absorption_at_10_per_μm_eV": 2.99, "direct_absorption_at_589_nm_per_μm": 0, "efficiency_of_an_ideal_solar_cell_0.5_μm_thick_by_direct_absorption_percent": 5.2}, "ground_state": {"method": "r²SCAN+rVV10", "program": "dft", "energy_above_hull_meV_per_atom": 398, "magnetic_order": "none"}, "notes_on_the_results": {"notes": ["Every transition is moved up by 0.75 eV, which makes the least direct gap 2.90 eV, as in HSE06. The band gap in HSE06 is 2.71 eV, and without phonons nothing is absorbed between the two.", "The transition across r²SCAN+rVV10's least direct gap, at a point near k = (0.1, −0.45, 0.22), is weak: its Kane energy 2|p|²/m is 0.03 eV, as a mean over polarisations. The first transition at that point whose mean Kane energy is 1 eV or more lies 0.50 eV higher. But absorption is strong just above that gap, so the transition across the least direct gap doesn't describe the edge.", "Some polarisation reaches 1 per μm at 2.90 eV, and at 3.16 eV all of them do, a spread of 0.26 eV. The first polarisation lies at 33° from b and the last at 37° from c, 86° apart.", "Up to 10 eV, the mean ε₂, smoothed by 0.1 eV, has 7 peaks, of which the lowest in energy and the most prominent are 4.2 at 3.4 eV, 2.6 at 4.3 eV, 3.8 at 5.8 eV and 2.4 at 6.6 eV.", "The mean indices, the absorption, its onsets and the efficiency are from n and k averaged over the three principal polarisations, whose permittivities are the eigenvalues of the complex tensor. The electronic permittivity is the mean of those eigenvalues in the static limit, and so needn't be the mean index squared.", "Sunlight (AM1.5G) offers 3.9 mA/cm² above the band gap of 2.71 eV, of which a film 500 nm thick on a mirror, with no reflection at its front, absorbs 2.4 by direct transitions. With only the radiative loss of a perfect absorber with that gap, a film's efficiency would be 5.2%."]}, "run_times": {"this_property": ["HSE06 single point with band energies (60 atoms, 18 k-points, bands at 7 k-points): 67 s on 32 vCPUs (Intel Xeon).", "r²SCAN+rVV10 single point with independent-particle optics (60 atoms, 32 k-points, 16-point k-mesh for the optics, 256 bands, k·p interpolation between the k-points): 2.7 min on 16 vCPUs (Intel Xeon).", "r²SCAN+rVV10 single point with independent-particle optics (60 atoms, 32 k-points, 1 k-point for the optics, 79 empty bands): 69 s on 16 vCPUs (Intel Xeon).", "Together these used 97 vCPU-minutes."]}}